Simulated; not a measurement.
{"formula": "MgZnO2", "space_group": "P3m1", "property": "point defect", "of": {"defect": "Co on Mg's site"}, "method": {"name": "r²SCAN supercell at one k-point, searched from several starting structures in PBEsol, corrected for its size, and set against HSE06's band edges", "program": "VASP 6.6.1, with our DFT code for the band edges and the permittivity, and pydefect 0.10.1 for the correction", "known_error": "Twenty-nine levels of Ti to Cu, nearly all in tetrahedral semiconductors, were 0.2 eV from measured ones on average, but both in gaps of over 3.5 eV were 0.8 too high; formation energies were 0.5 eV off for Schottky and Frenkel pairs, nearly all in halides, and a like calculation of neutral oxygen vacancies was 0.8 eV off."}, "notes": ["Charges from +3 to −1 were calculated, in a supercell of 72 atoms whose images lie 9.8 Å apart. There, at one mean-value k-point, away from Γ, VASP relaxed 23 defect structures with PBEsol, and then, with r²SCAN, the best at each charge that the defect held. A relaxation stops, often at its first step in the second functional, once it is predicted to gain under 4 meV more in the first or 8 meV in the second, and that gain is counted. One that runs out of steps may have up to 50 meV left. The size correction (after Kumagai and Oba) uses a static permittivity of 7.0 to 7.5 by axis.", "Only the nearest neighbours are listed, so longer bonds may be left out.", "The remaining notes are on the crystal's structure and ground state.", "The gap of an oxide of Zn, Cd, In or tetravalent Sn in r²SCAN is often half the real one."], "caution": "Some of these results are doubtful; see the notes after them.", "structure": {"cell": {"a": 3.261, "c": 5.128}, "sites": [["Mg", "1a", 0, 0, 0], ["Zn", "1b", "1/3", "2/3", 0.4939], ["O", "1a", 0, 0, 0.6131], ["O", "1b", "1/3", "2/3", 0.1078]], "relaxed_in": "r²SCAN", "starting_structure": "a calculated one from the Materials Project"}, "values": {"stable_charges": null, "transition_levels": null, "formation_energy_with_fermi_level_at_valence_band_top_eV": null, "formation_energy_with_fermi_level_in_mid_gap_eV": null}, "ground_state": {"method": "r²SCAN", "program": "our DFT code", "energy_above_hull_meV_per_atom": 53, "magnetic_order": "none"}, "notes_on_the_results": {"notes": ["The band edges are HSE06's, by our DFT code, 3.5 eV apart. Aligned by the mean electrostatic potential, HSE06's valence-band top lies 0.92 eV below r²SCAN's, and its conduction-band bottom 0.30 eV above r²SCAN's, whose gap is 2.31 eV with the supercell's settings. Unless it is said below, a deep level stays put while those edges move, so its depth changes by that edge's shift.", "The defect's levels aren't settled, since at a charge of +3 a run didn't finish or didn't settle.", "The study goes on without counting those runs of the defect, so none of the numbers below is settled. As the Fermi level rises through the gap, the defect's charge goes from +2 to +1, then 0. (+2/+1) lies 0.26 eV above the valence-band top and 3.28 eV below the conduction-band bottom. (+1/0) lies 1.66 eV above the valence-band top and 1.87 eV below the conduction-band bottom.", "At a charge of +1, with four unpaired electrons and 78% of the atoms' spin on one Co, it has 4 O at 1.89 Å, where Mg had 4 O at 1.97 Å. At a charge of 0, with three unpaired electrons and 91% of the atoms' spin on one Co, it has 4 O at 1.99 Å, where Mg had 4 O at 1.97 Å. At a charge of +2, with five unpaired electrons and 65% of the atoms' spin on one Co, it has 4 O at 1.84 Å, where Mg had 4 O at 1.97 Å.", "Formation energy, not settled: 0.14 eV with the Fermi level in mid-gap (−1.78 eV at the valence-band top and 0.14 eV at the conduction-band bottom), under the conditions of growth that favour the defect most, with chemical potentials, counted from the elements at 0 K, of 0.00 eV for Co and −3.54 eV for Mg, in equilibrium with elemental Co, solid ZnO from the Materials Project and solid ZnCo₂O₄ from the Materials Project. Where the energy is below zero, the defect would form until it had moved the Fermi level. These energies put the crystal 53 meV per atom above its competing phases of other formulas, so it is taken as level with them, which narrows the chemical potentials' range or fixes them.", "At a charge of +1 the defect can capture an electron from the conduction-band bottom, which frees 1.87 eV. Its luminescence isn't settled, since its levels aren't, so these numbers are only for information. The atoms then move, by 1.2 amu^½ Å in mass-weighted distance, and give 0.83 eV to phonons, so the emission peaks at 1.04 eV. Of that relaxation, 0.31 eV is the correction for the cell's size, mostly for the ions' polarisation beyond it. The motion and its forces are only those within the cell. By the forces that set off that motion, the phonons' mean energy is 71 meV, and so the Huang–Rhys factor is 12. That makes the band 0.57 eV wide at half its height in the cold, and 0.61 eV at 300 K. The two states' parabolas cross 0.33 eV up, which is the classical barrier to capture without light. Any error in HSE06's gap passes into these energies.", "At a charge of +3 at least one starting structure didn't settle, or rearranged the whole cell, and is left out. Where Co has a partly filled d or f shell, its levels are less sure, since r²SCAN misplaces such a shell. That near the valence-band top, and at so high a charge, (+2/+1) may not lie in the gap at all, given the error of the correction for the cell's size.", "Another form of this crystal is 3 meV per atom lower, so this one may be unstable to a distortion that this supercell can't hold."]}, "run_times": {"this_property": ["Our DFT code, r²SCAN single point (4 atoms, 240 k-points): 5 s on 4 vCPUs (AMD EPYC).", "Our DFT code, HSE06 single point (4 atoms, 240 k-points): 8 s on 16 vCPUs (AMD EPYC).", "Our DFT code, r²SCAN single point with band energies (4 atoms, 450 k-points, bands at 4 k-points): 6 s on 4 vCPUs (AMD EPYC).", "Our DFT code, r²SCAN DFPT Γ-point phonons, permittivity and Born charges with their ground state (4 atoms, 384 k-points, further k-points of its own for the field's response): 30 s on 4 vCPUs (Intel Xeon Platinum 8488C).", "pydefect, finite-size charge corrections, 22 runs: 2 to 3 s each on 4 vCPUs, summing to 47 s.", "Its runs, timed or not, include those on the perfect crystal, and any on an element, but not those behind its hull of competing phases."]}}